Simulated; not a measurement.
{"formula": "Cr4Al11", "space_group": "P-1", "property": "surface energy and work function", "of": {"face": "(0 0 1)", "termination": "Cr, with Al at 0.14 Å beneath it as cut"}, "method": {"name": "r²SCAN on a slab", "program": "dft", "known_error": "In our r²SCAN tests on four faces of Fe and Ni, work functions were 0.25 to 1.0 eV too low, and Fe's mean surface energy matched measurement; other magnets' are untested."}, "notes": ["The slab was started in the crystal's magnetic order, and no other was tried at the face.", "The surface stress is rough: in our test on one face of a metal, it went from 0.8 to 1.9 N/m with the mesh and the thickness.", "The moments are sizes, for each element's outermost atoms, however deep those lie. Each is within a sphere whose radius is about 0.4 of its atom's shortest bond, so a change in that bond at the face changes the value by that alone.", "The cut breaks 23.0 Cr–Al (2.63 to 2.93 Å), 19.2 Al–Al (2.68 to 2.76 Å) and 3.8 Cr–Cr (2.61 Å) bonds per nm², for the two new faces together.", "The slab is bare and stoichiometric. A learned potential (PET-OMat) chose its cut and starting positions, from which r²SCAN relaxed it. A reconstruction may have been missed, and no other thickness was tried.", "The remaining notes are on the crystal's structure and ground state.", "r²SCAN puts the magnetic metals Cr, Fe and Co too low in energy beside many of their compounds, so one that has been made can seem unstable, most of all where that element is among its competing phases.", "r²SCAN can give a metal moments that are too large, or that the real one lacks, and can choose the wrong order."], "structure": {"cell": {"a": 5.105, "b": 5.2, "c": 8.914, "alpha": 72.89, "beta": 87.64, "gamma": 79.23}, "sites": [["Cr", "2i", 0.3485, 0.8653, 0.6035], ["Cr", "2i", 0.344, 0.6028, 0.134], ["Al", "1a", 0, 0, 0], ["Al", "2i", 0.0785, 0.8466, 0.3246], ["Al", "2i", 0.1505, 0.553, 0.8758], ["Al", "2i", 0.1386, 0.3054, 0.3802], ["Al", "2i", 0.3965, 0.3511, 0.6301], ["Al", "2i", 0.4643, 0.1044, 0.1239]], "relaxed_in": "r²SCAN", "starting_structure": "a calculated one from the Materials Cloud three-dimensional crystals database, as copied in the data set Massive Atomic Diversity", "slab": {"atoms": 60, "thickness_A": 17.0, "surface_cell": {"a": 5.2, "b": 10.21, "gamma": 100.8}}}, "values": {"surface_energy_J_per_m2": 1.37, "work_function_eV": 4.27, "tensile_surface_stress_averaged_over_directions_N_per_m": 0.0, "outer_atoms_move_out_from_slab_middle_A": {"Cr": -0.1}, "moment_within_spheres_of_topmost_atoms_μB": {"Cr": 3.24}, "their_moment_within_spheres_in_the_crystal_μB": {"Cr": 2.54}}, "ground_state": {"method": "r²SCAN", "program": "dft", "energy_above_hull_meV_per_atom": 78, "magnetic_order": "antiferromagnetic"}, "run_times": {"this_property": ["The learned potential PET-OMat, first guess at the structure, which DFT may not use (30 atoms): 10 s on 4 vCPUs (Intel Xeon).", "The learned potential PET-OMat, screening and relaxations of candidate slabs, 4 runs: from 44 s (at most 96 atoms, 1 face) to 3.5 min (at most 96 atoms, 13 faces) on 16 vCPUs, summing to 8.3 min.", "r²SCAN relaxation in a fixed cell, 4 runs (spin-polarised, cell with vacuum): from 16 min (60 atoms, 28 k-points, 6 steps) to 3.2 h (90 atoms, 21 k-points, 13 steps) on 16 vCPUs, summing to 5.9 h.", "r²SCAN single point, 5 runs (spin-polarised): from 6.1 min (30 atoms, 572 k-points) to 30 min (60 atoms, 66 k-points, cell with vacuum) on 16 vCPUs, summing to 66 min.", "r²SCAN single point, 2 runs (90 atoms, 44 k-points, spin-polarised, cell with vacuum): 14 min each on 32 vCPUs.", "Together these used 129 vCPU-hours.", "These runs were for 4 cuts of its faces together."]}}